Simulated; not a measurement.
{"formula": "Ga2O3", "space_group": "C2/m", "property": "point defect", "of": {"defect": "Ta on Ga's site", "site": ["Ga", "4i", 0.3413, 0, 0.1855]}, "method": {"name": "r²SCAN supercell at one k-point, searched from several starting structures in PBEsol, corrected for its size, and set against HSE06's band edges, with the energies of the states that are stable or nearly so from a larger supercell of 160 atoms", "program": "VASP 6.6.1, with our DFT code for the band edges and the permittivity, and pydefect 0.10.1 for the correction", "known_error": "This sort of defect wasn't checked systematically, but donors' levels deeper than 0.1 eV were 0.4 eV from measured ones on average, and anion vacancies' 0.6 eV; formation energies were 0.5 eV off for Schottky and Frenkel pairs, nearly all in halides, and a like calculation of neutral oxygen vacancies was 0.8 eV off; those tests had no larger supercell."}, "notes": ["Where Ta has a partly filled d or f shell, its levels are less sure, since r²SCAN misplaces such a shell.", "Only the nearest neighbours are listed, so longer bonds may be left out. An element's sites are numbered in the order in which the structure lists them. HSE06 often makes so wide a gap too narrow, by a few tenths of an eV or, in the widest, by over 2 eV, so levels may lie further from one edge or both than is given, and one just inside the true gap may be missed. The edges' error also passes into the formation energies of charged states, and of those with a shallow or localised carrier.", "The remaining notes are on the crystal's structure and ground state.", "The gap in r²SCAN is typically 20 to 30% too narrow, by our tests."], "caution": "Some of these results are doubtful; see the notes after them.", "structure": {"cell": {"a": 12.255, "b": 3.039, "c": 5.808, "beta": 103.81}, "sites": [["Ga", "4i", 0.0905, 0, 0.2948], ["Ga", "4i", 0.3413, 0, 0.1855], ["O", "4i", 0.1642, 0, 0.6092], ["O", "4i", 0.1733, 0, 0.0635], ["O", "4i", 0.4963, 0, 0.7562]], "relaxed_in": "r²SCAN", "starting_structure": "a measured one from the Crystallography Open Database"}, "values": {"host_band_gap_eV": 4.18, "stable_charges": [2, 1, 0], "further_charges_may_be_stable": true, "transition_levels": [{"charges": "+2/+1", "above_valence_band_eV": 3.27, "below_conduction_band_eV": 0.91, "kind": "electron localised at the defect"}, {"charges": "+1/0", "above_valence_band_eV": null, "below_conduction_band_eV": null}], "formation_energy_with_fermi_level_at_valence_band_top_eV": {"+2": -5.47, "+1": -2.2, "0": null}, "formation_energy_with_fermi_level_in_mid_gap_eV": -1.29, "growth_for_these_energies": {"favours_the_defect": "most", "chemical_potentials_from_elements_at_0_K_eV": {"Ta": -2.51, "Ga": -0.18}, "in_equilibrium_with": ["solid GaO from our own calculations", "solid GaTaO₄ (structure by analogy)"]}, "unpaired_electrons": {"+2": 0, "+1": 1}, "capture_of_a_carrier": {"charge_before": 1, "captures": "hole", "zero_phonon_line_eV": 3.27, "relaxation_energy_eV": 0.96, "mean_phonon_energy_meV": 75, "huang_rhys_factor": 12.8, "classical_barrier_to_nonradiative_capture_eV": 1.39, "emission_peak_if_radiative_eV": 2.31, "emission_width_at_300_K_eV": 0.67}}, "ground_state": {"method": "r²SCAN", "program": "our DFT code", "energy_above_hull_meV_per_atom": 0, "magnetic_order": "none"}, "notes_on_the_results": {"notes": ["Charges from +2 to 0 were calculated, in a supercell of 80 atoms whose images lie 9.5 Å apart. There, at one mean-value k-point, away from Γ, VASP relaxed 24 defect structures with PBEsol, and then, with r²SCAN, the best at each charge that the defect held. A relaxation stops, often at its first step in the second functional, once it is predicted to gain under 4 meV more in the first or 8 meV in the second, and that gain is counted. One that runs out of steps may have up to 50 meV left. The size correction (after Kumagai and Oba) uses a static permittivity of 10.0 to 12.4 by axis. Each of two sites of Ga had its own search through the charges. The numbers here are for the site Ga2, on which the defect costs least in PBEsol at a charge of +2.", "Aligned by the mean electrostatic potential, HSE06's valence-band top lies 0.85 eV below r²SCAN's, and its conduction-band bottom 0.33 eV above r²SCAN's, whose gap is 3.00 eV with the supercell's settings. Unless it is said below, a deep level stays put while those edges move, so its depth changes by that edge's shift.", "With r²SCAN, VASP also relaxed the states that are stable or nearly so in a larger supercell, of 160 atoms whose images lie 12.2 Å apart, and corrected them likewise. That changed their energies by 0.00 eV at +2 and −0.01 eV at +1 with the electron trapped. The results include those changes, while the structures, the relaxation that follows a capture and any other state's energy are the first cell's. Counting from the valence-band top, the first cell alone gave (+2/+1) at 3.28 eV; (+1/0) not settled.", "At the level (+2/+1) the electron is localised on a single Ta (one with 6 O neighbours). Its energy is taken from the orbital that it fills, in the distorted cell with that orbital empty, since r²SCAN would spread it out, and moves with the conduction-band bottom from r²SCAN to HSE06. The level (+1/0) isn't given: a further electron may well be held like the one before it, but this method can't show how deeply. It isn't known whether the defect can turn negative.", "At a charge of +2, it has 6 O at 1.93 to 2.09 Å, where Ga had 6 O at 1.94 to 2.08 Å. At a charge of +1 the defect has the localised electron. 79% of its orbital is on one Ta. The Ta's 6 bonds to O, of 1.93 to 2.09 Å, lengthen by between 0.00 and 0.08 Å.", "At a charge of +1 the defect can capture a hole from the valence-band top, which frees 3.27 eV. The atoms then move, by 1.6 amu^½ Å in mass-weighted distance, and give 0.96 eV to phonons, so the emission peaks at 2.31 eV. Of that relaxation, 0.36 eV is the correction for the cell's size, mostly for the ions' polarisation beyond it. The motion and its forces are only those within the cell. By the forces that set off that motion, the phonons' mean energy is 75 meV, and so the Huang–Rhys factor is 13. That makes the band 0.63 eV wide at half its height in the cold, and 0.67 eV at 300 K. The two states' parabolas cross 1.4 eV up, which is the classical barrier to capture without light. Any error in HSE06's gap passes into these energies. Stiff modes rule the phonons' mean energy, so the Huang–Rhys factor is a lower bound. The hole is taken from its band's edge, though by this method it first traps itself in this crystal, by 0.68 eV, which would lower the zero-phonon line by as much. In our tests in GaN, this method's emission peaks were 0.15 to 0.9 eV too low.", "The levels on the other site are only for information, and are from r²SCAN's energies in the first supercell, counted from HSE06's valence-band top. On Ga1 it costs 0.67 eV more in mid-gap, and has (+2/+1) at 3.42 eV; (+1/0) not settled. So a lower state on another site may have been missed.", "These numbers aren't settled, and are only for information. With the Fermi level at the valence-band top, the formation energy came out at 1.95 eV or less at a charge of 0. A bound isn't a run's energy, but that of the next charge with a weakly bound carrier added.", "O₂ is taken as no richer than at 1000 K and 1 bar, and all else is at 0 K. With the Fermi level less than 2.73 eV above the valence-band top its energy is below zero, so it would form until it had pushed the Fermi level back."]}, "run_times": {"this_property": ["Our DFT code, r²SCAN single point (10 atoms, 96 k-points): 14 s on 4 vCPUs (Intel Xeon).", "Our DFT code, HSE06 single point with band energies (10 atoms, 72 k-points, bands at 5 k-points): 32 s on 16 vCPUs (Intel Xeon).", "Our DFT code, r²SCAN single point with band energies (10 atoms, 200 k-points, bands at 4 k-points): 5 s on 4 vCPUs (Intel Xeon).", "Our DFT code, r²SCAN DFPT Γ-point phonons, permittivity and Born charges with their ground state (10 atoms, 96 k-points, 96-point k-mesh for the density and further k-points of its own for the field's response): 20 s on 16 vCPUs (Intel Xeon).", "pydefect, finite-size charge corrections, 20 runs: 2 to 6 s each on 4 vCPUs (AMD EPYC), summing to 59 s.", "Its runs, timed or not, include those on the perfect crystal, and any on an element, but not those behind its hull of competing phases."]}}